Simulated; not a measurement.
{"material": "amorphous Si₇₄H₂₆ at 2.096 g/cm³", "nominal_atomic_percent": {"H": 26.0, "Si": 74.0}, "how_its_cells_were_made": "Learned potentials (NEPs) cooled 6 melts of about 123 atoms (starting temperature 2000 to 2300 K) at 4.7 to 81 K/ps, at the stated density. Of several coolings of each, the amorphous one of lowest energy was annealed by the learned potential PET-MAD. The amorphous ones were 6 from NEP89. VASP, in r²SCAN+rVV10 without spin, then relaxed each glass's atoms at 0 K. Springs hindered gas molecules from forming while it was hot. The density is an input. So fast a quench leaves far more dangling bonds than a real film has, and the composition may really crystallise or unmix.", "cell": "Number 2 of 6. One cell's values scatter about the glass's.", "atoms_in_the_cell": {"H": 32, "Si": 91}, "structure": {"method": "A learned potential's quench, last relaxed in r²SCAN+rVV10 by our DFT code.", "cubic_cell_side_angstrom": 12.704, "positions_angstrom": {"H": [[9.86, 5.74, 3.74], [1.89, 8.54, 0.32], [4.45, 11.42, 12.31], [11.53, 12.38, 3.41], [10.99, 7.84, 4.22], [1.54, 1.5, 8.56], [3.21, 6.24, 1.63], [3.73, 7.76, 10.79], [4.52, 2.59, 12.46], [10.08, 1.12, 3.38], [10.39, 12.01, 8.32], [2.7, 3.67, 8.93], [6.62, 1.86, 0.55], [1.7, 4.22, 10.99], [1.94, 11.89, 1.22], [12.6, 6.94, 2.42], [2.26, 9.77, 10.86], [3.49, 1.83, 9.88], [12.04, 5.94, 4.34], [3.54, 8.57, 1.07], [2.06, 1.55, 11.09], [2.06, 3.92, 0.62], [3.21, 5.79, 10.08], [4.41, 12.5, 9.08], [2.82, 12.09, 10.94], [10.99, 2.17, 6.09], [12.26, 1.52, 2.9], [11.53, 4.34, 2.6], [2.38, 6.14, 12.3], [1.62, 6.36, 4.03], [1.3, 9.33, 2.1], [0.48, 0.27, 12.34]], "Si": [[0.91, 9.42, 3.53], [4.44, 5.83, 2.36], [11.83, 1.73, 9.95], [9.46, 6.56, 10.66], [7.96, 2.44, 7.23], [0.33, 7.6, 6.71], [5.18, 7.93, 10.48], [8.53, 7.91, 6.25], [9.66, 3.62, 12.7], [6.4, 2.13, 8.92], [3.89, 7.9, 5.46], [3.25, 1.27, 6.6], [11.31, 10.56, 5.95], [11.5, 9.21, 9.49], [7.94, 11.3, 3.05], [5.7, 6.23, 8.94], [5.22, 1.95, 5.7], [0.37, 7.56, 10.25], [2.93, 10.87, 10.09], [9.59, 11.4, 7.19], [8.58, 10.25, 11.75], [1.49, 4.19, 8.22], [5.2, 7.72, 3.49], [2.28, 12.68, 2.45], [0.01, 9.72, 7.58], [6.0, 5.3, 0.72], [9.64, 7.98, 8.83], [0.37, 0.58, 8.39], [5.96, 10.49, 7.47], [11.03, 12.06, 1.62], [4.25, 1.24, 8.75], [4.51, 10.11, 5.74], [10.85, 4.8, 7.45], [10.69, 7.05, 6.91], [3.84, 4.08, 3.72], [1.6, 11.26, 8.17], [4.78, 3.97, 11.95], [8.7, 0.71, 3.78], [11.94, 10.45, 0.2], [8.5, 4.42, 10.69], [7.48, 2.65, 3.15], [7.6, 0.92, 12.62], [8.03, 4.37, 1.57], [8.51, 7.99, 12.25], [8.16, 9.74, 7.95], [8.87, 4.25, 8.4], [12.46, 1.4, 6.28], [11.71, 5.7, 10.72], [7.63, 6.16, 7.65], [12.11, 3.96, 9.2], [6.22, 7.55, 12.59], [5.21, 11.19, 0.87], [7.33, 7.2, 4.24], [2.84, 5.1, 11.34], [6.34, 12.58, 6.21], [5.79, 11.4, 4.22], [10.74, 10.94, 10.97], [7.66, 0.61, 10.28], [1.7, 6.54, 8.27], [11.71, 4.84, 0.18], [11.89, 7.01, 1.11], [9.88, 1.25, 0.22], [0.73, 3.25, 0.61], [10.03, 0.51, 10.69], [8.14, 3.57, 5.18], [4.62, 12.69, 2.61], [7.33, 11.0, 9.96], [1.57, 3.56, 4.06], [0.95, 1.93, 2.53], [4.73, 4.38, 5.89], [5.16, 10.16, 9.66], [9.89, 10.08, 2.43], [4.95, 8.92, 1.45], [6.81, 5.4, 5.6], [6.2, 4.16, 10.12], [0.51, 8.44, 12.47], [1.54, 11.52, 4.31], [0.69, 1.59, 11.68], [8.57, 0.48, 6.14], [12.12, 4.51, 3.95], [11.33, 9.27, 4.04], [10.54, 3.67, 5.48], [1.53, 2.86, 6.24], [1.68, 7.65, 4.79], [7.48, 11.49, 0.74], [3.97, 6.28, 7.29], [5.2, 2.16, 3.36], [12.19, 12.36, 4.84], [8.82, 6.23, 2.79], [9.75, 7.92, 1.48], [2.83, 11.69, 6.22]]}}, "density": {"method": "It's an input.", "g_per_cm3": 2.1}, "pressure": {"method": "The static pressure at that density, in r²SCAN+rVV10 by our DFT code.", "known_error": "It was within 1.5 GPa of VASP's in 19 films. It depends on the quench, and isn't a prediction of a deposited film's stress.", "gpa": 1.4}, "thermal_conductivity": {"method": "Calculated by the harmonic theory of Allen and Feldman, in r²SCAN+rVV10 without spin, by our plane-wave PAW DFT code. That relaxed the cell's atoms again at its volume, to 0.003 eV/Å, and found its force constants by perturbation theory, at 500 eV and the k-point (¼, ¼, ¼). They were interpolated to 4×4×4 wavevectors. The long-ranged forces of the Born charges are left out in this cell, where the filled and empty levels at that k-point, which may be a defect's, lie within 0.5 eV, and the levels there are smeared by 0.05 eV. A mode's diffusivity sums its couplings to the others by the heat flux, and we gave that sum's delta function a Gaussian's standard deviation of 1.1 meV, which is four spacings of the lower half of the modes. The modes have Bose–Einstein statistics, and the structure is frozen at every temperature. Anharmonicity, the long free paths of sound waves, any electrons' heat and a film's interfaces are left out.", "known_error": "It failed its check, and can read far too low. For 17 films of silicon nitride, silicon and carbon at room temperature, it gave a median 0.7 of the measured value, and 0.4 to 1.0 for eight in ten. It told them apart no better than one constant does. Hydrogenated silicon came out at a third of the measured value, and a bulk diamond-like carbon at under a tenth. Three carbon films read 0.8 to 1.5 at room temperature, and 0.4 to 0.9 at 100 K.", "cautions": ["Some of these results are doubtful; see the notes after them."], "at_300_k_w_per_m_k": 0.568, "along_x_y_and_z_at_300_k_w_per_m_k": [0.519, 0.649, 0.535], "by_temperature_w_per_m_k": {"100 K": 0.359, "150 K": 0.456, "200 K": 0.512, "250 K": 0.546, "300 K": 0.568, "400 K": 0.592, "500 K": 0.605, "600 K": 0.612}, "notes_on_the_results": {"cautions": ["In this cell, halving or doubling the Gaussian changes the value at 100 K by 12%."]}}, "run_times": ["r²SCAN+rVV10 relaxation, perturbation theory and Allen–Feldman sums in our DFT code (123 atoms): 1,715 s on 16 vCPUs (AMD EPYC)."]}